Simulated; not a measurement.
{"material": "amorphous Si₈₁Sr₁₉ oxynitride with 56% N", "nominal_atomic_percent": {"N": 32.8, "O": 25.77, "Si": 33.55, "Sr": 7.87}, "how_its_cells_were_made": "The learned potential PET-MAD-S 1.6 cooled 6 melts of about 100 atoms (starting temperature 3700 to 4300 K) at 80 to 94 K/ps, with its pressure corrected to DFT's, to 45% of their starting temperature, and then to 300 K in a few ps. VASP, in r²SCAN+rVV10 without spin, then relaxed each glass's atoms and volume at 0 K. Springs kept the hot anions from pairing. So fast a quench leaves more disorder than a real glass has, and the composition may really crystallise or unmix.", "cell": "Number 4 of 6. One cell's values scatter about the glass's.", "atoms_in_the_cell": {"N": 32, "O": 26, "Si": 33, "Sr": 8}, "structure": {"method": "A learned potential's quench, last relaxed in r²SCAN+rVV10 by our DFT code.", "cubic_cell_side_angstrom": 10.863, "positions_angstrom": {"N": [[3.59, 10.75, 7.25], [8.72, 3.8, 1.81], [0.23, 0.93, 6.0], [1.19, 5.97, 4.39], [4.82, 2.1, 5.9], [8.95, 1.27, 8.57], [9.39, 9.76, 6.98], [9.78, 6.2, 0.58], [10.5, 2.73, 10.59], [6.65, 0.15, 2.84], [3.6, 1.65, 10.81], [2.27, 5.94, 7.19], [7.66, 9.31, 4.94], [4.77, 9.91, 9.71], [5.92, 6.91, 0.28], [3.9, 3.31, 8.38], [9.16, 10.07, 1.95], [6.78, 3.26, 7.59], [2.08, 9.51, 5.37], [2.97, 4.07, 5.87], [4.1, 3.49, 3.47], [9.36, 3.19, 6.61], [1.92, 8.6, 8.29], [9.33, 0.28, 4.14], [3.61, 6.63, 9.53], [0.4, 3.23, 4.55], [9.84, 5.67, 3.38], [1.02, 3.27, 7.46], [4.0, 4.57, 0.07], [2.82, 1.21, 4.73], [7.81, 0.92, 6.16], [5.57, 8.31, 2.75]], "O": [[4.29, 10.34, 1.48], [0.97, 10.74, 3.32], [10.59, 1.62, 2.02], [10.1, 8.06, 4.86], [0.64, 4.01, 2.06], [8.18, 1.18, 0.26], [1.75, 6.28, 0.71], [5.6, 1.2, 8.28], [0.19, 10.44, 9.11], [0.47, 7.74, 2.42], [5.91, 3.02, 10.25], [6.0, 5.13, 4.8], [6.12, 5.37, 9.11], [8.28, 3.63, 9.7], [3.87, 8.04, 6.97], [6.84, 9.66, 0.65], [2.24, 10.24, 10.62], [5.05, 5.71, 2.42], [8.17, 7.18, 6.56], [7.57, 6.35, 2.36], [5.28, 10.45, 5.19], [1.8, 4.58, 9.42], [3.73, 6.27, 4.55], [6.24, 9.75, 7.38], [8.74, 9.78, 9.88], [0.48, 8.29, 10.64]], "Si": [[8.28, 10.41, 0.52], [5.81, 9.8, 2.0], [0.33, 4.56, 3.64], [2.45, 4.15, 7.59], [4.08, 0.57, 5.73], [4.73, 5.02, 3.83], [8.03, 10.29, 3.43], [2.63, 5.49, 10.44], [9.48, 0.33, 5.82], [5.02, 5.88, 10.28], [10.31, 0.24, 2.78], [5.0, 10.57, 8.25], [8.88, 8.47, 5.91], [2.47, 5.64, 5.48], [0.28, 7.07, 0.86], [2.94, 7.19, 8.1], [5.19, 2.56, 7.46], [3.6, 2.84, 4.94], [9.03, 2.16, 10.05], [2.72, 9.31, 6.89], [8.17, 2.21, 7.24], [10.79, 7.01, 3.83], [1.26, 9.31, 9.68], [10.22, 3.12, 1.38], [1.43, 0.17, 4.95], [0.1, 2.76, 6.13], [6.07, 6.9, 1.93], [3.83, 10.79, 10.79], [4.23, 3.05, 10.12], [8.92, 5.51, 1.88], [6.76, 10.45, 5.93], [6.78, 3.88, 9.16], [9.49, 10.48, 8.56]], "Sr": [[6.49, 2.58, 1.95], [6.82, 8.26, 9.4], [1.49, 1.66, 9.18], [5.77, 7.56, 5.35], [2.92, 8.36, 3.03], [8.25, 4.89, 5.25], [10.35, 4.8, 8.88], [2.31, 2.11, 2.25]]}}, "density": {"method": "The volume that VASP's r²SCAN+rVV10 gave after the learned potential's quench.", "known_error": "It was 4% from the measured density (root mean square) in 45 oxide glasses and dense films.", "g_per_cm3": 3.23}, "thermal_conductivity": {"method": "Calculated by the harmonic theory of Allen and Feldman, in r²SCAN+rVV10 without spin, by our plane-wave PAW DFT code. That relaxed the cell's atoms again at its volume, to 0.003 eV/Å, and found its force constants by perturbation theory, at 500 eV and Γ. They were interpolated to 4×4×4 wavevectors, with the long-ranged forces of the Born charges. A mode's diffusivity sums its couplings to the others by the heat flux, and we gave that sum's delta function a Gaussian's standard deviation of 1.6 meV, which is four spacings of the lower half of the modes. The modes have Bose–Einstein statistics, and the structure is frozen at every temperature. Anharmonicity, the long free paths of sound waves, any electrons' heat and a film's interfaces are left out.", "known_error": "It usually reads low, and it failed its check on films. For about 55 bulk oxide glasses at room temperature, it gave a median 0.8 of the measured value, and 0.65 to 1.1 for eight in ten. About a quarter of those were measured as diffusivities, which we multiplied by our own heat capacities. For 19 oxide and nitride films the median was 0.8 too, but that range was 0.5 to 1.6, and it predicted the changes between one laboratory's films no better than assuming none. In–Zn and In–Ga–Zn oxides read 0.45 to 0.75, and no oxide of Hf or Zr could be checked. Other temperatures are nearly unchecked, and the cold values can be much lower still, as Si₃N₄'s was at 100 K.", "at_300_k_w_per_m_k": 0.912, "along_x_y_and_z_at_300_k_w_per_m_k": [0.968, 0.848, 0.919], "by_temperature_w_per_m_k": {"100 K": 0.383, "150 K": 0.575, "200 K": 0.72, "250 K": 0.829, "300 K": 0.912, "400 K": 1.02, "500 K": 1.09, "600 K": 1.14}}, "dielectric_response": {"method": "Perturbation theory in r²SCAN+rVV10 by our DFT code, on a shifted 2×2×2 mesh, with the ions' part from the harmonic modes at Γ. One soft mode can dominate that part in a cell.", "known_error": "These weren't themselves checked against measurements. In 356 oxide cells both constants were a median 2% above those of a method in VASP, whose static constant erred by about 25% against measured oxides. That one was 1.6 to 1.8 times too high for five of nine films with much La or Zr, and only 0.4 to 0.6 of the four highest measured constants, those of Nb₂O₅, SrTa₂O₆, LaLuO₃ and a bismuth borate.", "electronic_dielectric_constant": 3.3, "static_dielectric_constant": 9.03, "mean_born_charges_e": {"N": -2.25, "O": -1.96, "Si": 3.12, "Sr": 2.5}}, "run_times": ["r²SCAN+rVV10 relaxation, perturbation theory with a field and Allen–Feldman sums in our DFT code (99 atoms): 361 s on 16 vCPUs (AMD EPYC)."]}